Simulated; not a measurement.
{"formula": "NaHgScBr6", "space_group": "P-31c", "property": "orbital make-up of the electronic states", "method": {"name": "r²SCAN+rVV10, with Löwdin's projections of the states", "program": "our DFT code", "known_error": "In our tests on 61 crystals, our DFT code and VASP agreed within 0.05 eV on a centre and 1 point on a share nine times in ten, but another choice of orbitals often changes a share by 10 to 60% of itself, and typically moves a centre by 0.1 eV, or by 0.3 for an early metal's d and 0.7 for a metal's p."}, "notes": ["Our DFT code projects the states on free atoms' orbitals, made orthogonal by Löwdin's method, and our own script averages over energy, so counts and shares are approximate.", "A shell's centre is the mean energy of the middle 80% of its filled states, over all its element's atoms, and its marks are the means around their 10% and 90% points. Its count includes its share of the bonds, so a formally empty shell has one too.", "Energies are from the valence-band top, and states are counted down to −17 eV. A shell may have gaps between its marks, so its centre is a mean and needn't be a level. Weight in a distant band can pull a mark far out, and the centre too.", "The shares of the highest filled and the lowest empty state are means over any states that are degenerate with them. Those within 0.3 eV can differ, since a flatter band nearby can outweigh that state.", "The d shell of Sc is wide enough to take in part of the neighbours' states, so its weight in the filled states can be too high.", "These states are calculated without spin–orbit coupling, which would split Br 4p and Hg 5d.", "The remaining notes are on the crystal's structure and ground state.", "The gap of a halide in r²SCAN+rVV10 is typically 25 to 35% too narrow, by our tests."], "caution": "Some of these results are doubtful; see the notes after them.", "structure": {"cell": {"a": 6.927, "c": 12.795}, "sites": [["Na", "2b", 0, 0, 0], ["Hg", "2c", "1/3", "2/3", 0.25], ["Sc", "2d", "2/3", "1/3", 0.25], ["Br", "12i", 0.0175, 0.362, 0.6284]], "relaxed_in": "r²SCAN+rVV10", "starting_structure": "a calculated one from the Alexandria database"}, "values": {"filled_shells": {"Hg 5d": {"electrons_per_atom": 10.0, "centre_eV": -5.41, "lower_mark_eV": -5.6, "upper_mark_eV": -4.2}, "Sc 3d": {"electrons_per_atom": 1.5, "centre_eV": null, "lower_mark_eV": null, "upper_mark_eV": -1.0}, "Br 4p": {"electrons_per_atom": 5.5, "centre_eV": -1.48, "lower_mark_eV": -3.1, "upper_mark_eV": -0.2}}, "shares_within_0.3_eV_of_the_valence_band_top_percent": {"Br 4p": 93, "Hg 5d": 6, "Sc 3d": 1, "the rest": 1}, "shares_within_0.3_eV_of_the_conduction_band_bottom_percent": {"Sc 3d": 34, "Br 4p": 23, "the rest": 43}, "shares_of_the_highest_filled_state_percent": {"Br 4p": 93, "Hg 5d": 6}, "shares_of_the_lowest_empty_state_percent": {"Sc 3d": 25, "Br 4p": 19, "the rest": 56}}, "ground_state": {"method": "r²SCAN+rVV10", "program": "our DFT code", "energy_above_hull_meV_per_atom": 34, "magnetic_order": "none"}, "notes_on_the_results": {"notes": ["Part of Sc 3d lies far down, among the s bands, which pull its lower mark down to −9.3 eV, and can pull its centre too, which comes out at −2.21 eV, so neither is given as a value.", "The rest of the states lies in shells that aren't named, such as most elements' outer s, or in no orbital, as between the atoms. At the conduction-band bottom it is so large that the named shells are a poor description. Most metals' empty p shells aren't projected on, so their neighbours' counts and shares take in part of that weight."]}, "run_times": {"this_property": ["Our DFT code, r²SCAN+rVV10 single point with density of states (18 atoms, 75 k-points, 500-point k-mesh for the density of states): 21 s on 16 vCPUs (AMD EPYC)."]}}